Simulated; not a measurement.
{"formula": "CaLa4Ru", "space_group": "P2_1/m", "property": "relaxed structure and formation energy", "method": {"name": "r²SCAN", "program": "dft", "known_error": "On alloys and other crystals with few anions or none in our tests, it missed measured formation enthalpies by 0.05 eV per atom and volumes by 1.5% on average. Its competing phases and elements may have used any of our builds. Put on one zero, their energies agreed within 0.13 meV per atom in nine of ten, but about one magnetic run in fifty ended in another state."}, "notes": ["The hull is built from a list of measured and predicted phases of these elements, in the same method. Most of those were relaxed by a learned potential and then loosely by DFT, which in a few left the potential's cell as it was.", "In our tests the cohesive energies of 22 transition metals missed by 0.4 eV per atom on average, and a compound carries its elements' errors in proportion.", "The states at the Fermi level are averaged over about 0.1 eV.", "A label such as La1 counts that element's sites, in the structure's order.", "The formation energy is relative to fcc Ca, double hcp La and hcp Ru."], "caution": "Some of these results are doubtful; see the notes after them.", "values": {"formation_energy_eV_per_atom": -0.101, "energy_above_hull_meV_per_atom": 103, "cohesive_energy_eV_per_atom": 4.12, "band_gap_eV": 0.0, "states_at_fermi_level_per_eV_per_atom": 1.12, "unenhanced_sommerfeld_coefficient_mJ_per_K2_per_mol_of_atoms": 2.65, "density_g_per_cm3": 5.4, "volume_Å3_per_atom": 35.72, "magnetic_order": "ferromagnetic", "kind_of_order_is_decided_in_this_method": true, "net_moment_μB_per_formula_unit": 0.27, "dimensions_of_bonding": 3, "is_polar": false, "nearest_neighbours_Å": {"La–Ru": 2.72, "Ca–La": 3.61}, "neighbours": {"Ca": "11 La at 3.61 to 4.34 Å", "La1": "1 Ru at 2.72 Å, 1 Ca at 3.61 Å and 9 La at 3.66 to 3.99 Å [3 more Ru at 3.87 to 3.91 Å]", "La2": "1 Ru at 2.75 Å, 3 La (2 at 3.64 and 1 at 3.66 Å) and 4 Ca (1 at 3.86, 2 at 3.87 and 1 at 3.88 Å)", "La3": "2 Ru at 2.90 and 2.98 Å (100° apart), 8 La at 3.49 to 4.07 Å and 3 Ca (1 at 3.86, 1 at 4.16 and 1 at 4.34 Å)", "Ru": "6 La at 2.72 to 2.98 Å [trigonal prism]"}, "lowest_mixture_of_other_formulas": [{"formula": "La4Ru", "space_group": "I4_1/amd", "share_of_atoms": 0.833, "formation_energy_eV_per_atom": -0.244, "structure_is_from": "Alexandria"}, {"formula": "Ca", "share_of_atoms": 0.167}], "energy_above_that_mixture_meV_per_atom": 103}, "structure": {"cell": {"a": 6.311, "b": 7.347, "c": 9.479, "beta": 102.75}, "sites": [["Ca", "2e", 0.2014, 0.25, 0.4411], ["La", "2e", 0.1142, 0.25, 0.0522], ["La", "2e", 0.7795, 0.25, 0.684], ["La", "4f", 0.3596, 0.5123, 0.8015], ["Ru", "2e", 0.6753, 0.25, 0.9505]], "relaxed_in": "r²SCAN", "before_relaxation": {"source": "a calculated one from the Alexandria database", "space_group": "P2_1/m", "cell": {"a": 6.276, "b": 7.32, "c": 9.414, "beta": 102.83}, "sites": [["Ca", "2e", 0.209, 0.25, 0.442], ["La", "2e", 0.1201, 0.25, 0.0552], ["La", "2e", 0.7833, 0.25, 0.6806], ["La", "4f", 0.3528, 0.5107, 0.7998], ["Ru", "2e", 0.6665, 0.25, 0.9507]]}}, "notes_on_the_results": {"notes": ["DFT reaches this structure both by itself and after a learned potential has taken the relaxation's first steps. No distortion of lower symmetry was looked for, except any that an order of spins or orbitals brings, so the crystal may be unstable against one.", "Another structure of this formula, one built by analogy with a form of La₄MgRu, in space group F-43m, lies 16 meV per atom above the crystal.", "DFT often gives a metal weak moments that the real one lacks, so this one's may not be real."]}, "run_times": {"relaxation_and_ground_state": ["The learned potential PET-MAD, first guess at the structure, which DFT may not use (12 atoms): 12 s on 4 vCPUs (AMD EPYC).", "r²SCAN single point, 3 runs (12 atoms): from 15 s (80 k-points, light settings) to 57 s (24 k-points, spin-polarised) on 4 vCPUs, summing to 2.1 min.", "r²SCAN single point, 10 runs (12 atoms, 80 k-points, spin-polarised, light settings): 32 s to 3.8 min each on 16 vCPUs, summing to 11 min.", "r²SCAN relaxation, 6 runs (12 atoms): from 18 s (224 k-points, 3 steps) to 3.9 min (216 k-points, spin-polarised, 5 steps) on 16 vCPUs, summing to 9.9 min.", "r²SCAN single point with band energies (12 atoms, 216 k-points, bands at 182 k-points, spin-polarised): 2.6 min on 16 vCPUs (AMD EPYC).", "Together these used 6.3 vCPU-hours."]}}